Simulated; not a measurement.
{"material": "amorphous Y₀.₈Mg₀.₂O₁.₄ on GaN", "family": "amorphous insulators on GaN and silicon carbide", "design": {"channel": "GaN", "host": "Y", "guest": "Mg", "share": 0.2, "nitrogen": 0}, "what": "one periodic stack of amorphous Y₀.₈Mg₀.₂O₁.₄ and GaN(0001), with two interfaces", "formula": "Ga120Mg9Y36H18N120O72", "method": "Quenched from the melt with the learned potential PET-MAD, and partly relaxed in r²SCAN with the channel's inner planes held. The barriers use this stack's line-up, HSE06 edges for the channel, and dielectric-dependent PBE0 edges for the vibrating glass. The channel is two mirrored halves, whose backs are capped with hydrogen and face each other across a gap.", "check_against_measurements": {"summary": "Barriers for holes were compared with 18 photoemission values from three groups, mostly of simple oxides on GaN. A change of insulator within one group's values was 0.63 eV off, against 1.03 eV for predicting no change, but among the metal oxides alone it was hardly better than predicting no change. Barriers for electrons failed the same check (1.6 eV off, no better than no change), and oxynitrides, the interface's own dipole and the other properties are unchecked.", "properties": {"barrier for holes": {"bar": "missed, with an error in a change of 0.63 eV, where 0.5 was allowed and predicting no change gives 1.03", "least_change_taken_as_resolved": "0.65 eV"}}, "failed": {"barrier for electrons": "an error in a change of 1.63 eV, against a bar of 0.50 and 1.60 for predicting no change"}}, "known_limit": "Against 12 measured cases on GaN and SiC, ten of this method's conduction edges were within about 0.8 eV, as often high as low. MgO's was about 3 eV too low, and that of an oxide of Al and Ti 1.5 eV too high. So a change in the barrier for electrons between insulators was no better than predicting none.", "caveats": ["By our own rule, a cell is partly crystallised if its cations' strongest Bragg peak is over half a perfect crystal's. Glassy ones have 0.15 to 0.4 of it, and some lie between.", "The hybrid's gaps of these glasses can miss those of real films by about 2 eV either way. Silica's is 9.9 eV against a measured 8.9 (Afanas'ev and Stesmans, 2000), and MgO's barriers on GaN are 2.3 eV for holes and 0.1 for electrons, against a measured 1.2 and 2.8 (Supardan and colleagues, 2019)."], "quench_ps": 13.8, "partly_crystallised": false, "strongest_bragg_peak_of_the_cations": 0.392, "barriers_ev": {"electrons": 1.709, "holes": 0.948}, "r2scan_gap_at_one_k_point_ev": 2.18, "largest_force_left_ev_angstrom": 0.054, "structure_from_learned_potential": {"lattice_angstrom": [[9.567, 5.524, 0.0], [-9.567, 5.524, 0.0], [0.0, 0.0, 47.901]], "sites_fractional": [["Ga", 0.005, 0.5016, 0.5848], ["Ga", 0.174, 0.834, 0.5867], ["Ga", 0.0034, 0.9991, 0.5855], ["Ga", 0.1704, 0.3328, 0.5877], ["Ga", 0.3421, 0.6711, 0.5877], ["Ga", 0.3386, 0.1651, 0.587], ["Ga", 0.5004, 0.4984, 0.5846], ["Ga", 0.6718, 0.8322, 0.5868], ["Ga", 0.5119, 0.0009, 0.5837], ["Ga", 0.6695, 0.3326, 0.5865], ["Ga", 0.8373, 0.6688, 0.5816], ["Ga", 0.8405, 0.1688, 0.5869], ["N", 0.1741, 0.6687, 0.573], ["N", 0.3403, 0.0004, 0.5728], ["N", 0.1722, 0.1682, 0.5736], ["N", 0.333, 0.5006, 0.5732], ["N", 0.5054, 0.8308, 0.5721], ["N", 0.5028, 0.3314, 0.5726], ["N", 0.667, 0.6655, 0.5713], ["N", 0.8366, 0.0, 0.5728], ["N", 0.6757, 0.1707, 0.572], ["N", 0.8365, 0.4985, 0.5718], ["N", 0.0091, 0.8362, 0.5717], ["N", 0.0065, 0.3346, 0.5729], ["Ga", 0.1682, 0.6674, 0.5319], ["Ga", 0.3338, 0.0001, 0.5319], ["Ga", 0.1678, 0.1674, 0.5322], ["Ga", 0.3324, 0.5002, 0.5321], ["Ga", 0.5004, 0.8321, 0.5315], ["Ga", 0.5004, 0.3326, 0.5318], ["Ga", 0.666, 0.6668, 0.531], ["Ga", 0.8332, 0.9999, 0.532], ["Ga", 0.6684, 0.1678, 0.5315], ["Ga", 0.8334, 0.4988, 0.5312], ["Ga", 0.0022, 0.8346, 0.5311], ["Ga", 0.001, 0.333, 0.5319], ["N", 0.0, 0.5, 0.5182], ["N", 0.1667, 0.8333, 0.5182], ["N", 0.0, 0.0, 0.5182], ["N", 0.1667, 0.3333, 0.5182], ["N", 0.3333, 0.6667, 0.5182], ["N", 0.3333, 0.1667, 0.5182], ["N", 0.5, 0.5, 0.5182], ["N", 0.6667, 0.8333, 0.5182], ["N", 0.5, 0.0, 0.5182], ["N", 0.6667, 0.3333, 0.5182], ["N", 0.8333, 0.6667, 0.5182], ["N", 0.8333, 0.1667, 0.5182], ["Ga", 0.0, 0.5, 0.4773], ["Ga", 0.1667, 0.8333, 0.4773], ["Ga", 0.0, 0.0, 0.4773], ["Ga", 0.1667, 0.3333, 0.4773], ["Ga", 0.3333, 0.6667, 0.4773], ["Ga", 0.3333, 0.1667, 0.4773], ["Ga", 0.5, 0.5, 0.4773], ["Ga", 0.6667, 0.8333, 0.4773], ["Ga", 0.5, 0.0, 0.4773], ["Ga", 0.6667, 0.3333, 0.4773], ["Ga", 0.8333, 0.6667, 0.4773], ["Ga", 0.8333, 0.1667, 0.4773], ["N", 0.1667, 0.6667, 0.4639], ["N", 0.3333, 1.0, 0.4639], ["N", 0.1667, 0.1667, 0.4639], ["N", 0.3333, 0.5, 0.4639], ["N", 0.5, 0.8333, 0.4639], ["N", 0.5, 0.3333, 0.4639], ["N", 0.6667, 0.6667, 0.4639], ["N", 0.8333, 1.0, 0.4639], ["N", 0.6667, 0.1667, 0.4639], ["N", 0.8333, 0.5, 0.4639], ["N", 0.0, 0.8333, 0.4639], ["N", 1.0, 0.3333, 0.4639], ["Ga", 0.1667, 0.6667, 0.4231], ["Ga", 0.3333, 1.0, 0.4231], ["Ga", 0.1667, 0.1667, 0.4231], ["Ga", 0.3333, 0.5, 0.4231], ["Ga", 0.5, 0.8333, 0.4231], ["Ga", 0.5, 0.3333, 0.4231], ["Ga", 0.6667, 0.6667, 0.4231], ["Ga", 0.8333, 1.0, 0.4231], ["Ga", 0.6667, 0.1667, 0.4231], ["Ga", 0.8333, 0.5, 0.4231], ["Ga", 0.0, 0.8333, 0.4231], ["Ga", 1.0, 0.3333, 0.4231], ["N", 0.0, 0.5, 0.4097], ["N", 0.1667, 0.8333, 0.4097], ["N", 0.0, 0.0, 0.4097], ["N", 0.1667, 0.3333, 0.4097], ["N", 0.3333, 0.6667, 0.4097], ["N", 0.3333, 0.1667, 0.4097], ["N", 0.5, 0.5, 0.4097], ["N", 0.6667, 0.8333, 0.4097], ["N", 0.5, 0.0, 0.4097], ["N", 0.6667, 0.3333, 0.4097], ["N", 0.8333, 0.6667, 0.4097], ["N", 0.8333, 0.1667, 0.4097], ["Ga", 0.0, 0.5, 0.3689], ["Ga", 0.1667, 0.8333, 0.3689], ["Ga", 0.0, 0.0, 0.3689], ["Ga", 0.1667, 0.3333, 0.3689], ["Ga", 0.3333, 0.6667, 0.3689], ["Ga", 0.3333, 0.1667, 0.3689], ["Ga", 0.5, 0.5, 0.3689], ["Ga", 0.6667, 0.8333, 0.3689], ["Ga", 0.5, 0.0, 0.3689], ["Ga", 0.6667, 0.3333, 0.3689], ["Ga", 0.8333, 0.6667, 0.3689], ["Ga", 0.8333, 0.1667, 0.3689], ["N", 0.1667, 0.6667, 0.3555], ["N", 0.3333, 1.0, 0.3555], ["N", 0.1667, 0.1667, 0.3555], ["N", 0.3333, 0.5, 0.3555], ["N", 0.5, 0.8333, 0.3555], ["N", 0.5, 0.3333, 0.3555], ["N", 0.6667, 0.6667, 0.3555], ["N", 0.8333, 1.0, 0.3555], ["N", 0.6667, 0.1667, 0.3555], ["N", 0.8333, 0.5, 0.3555], ["N", 0.0, 0.8333, 0.3555], ["N", 1.0, 0.3333, 0.3555], ["H", 0.3333, 1.0, 0.3342], ["H", 0.1667, 0.1667, 0.3342], ["H", 0.3333, 0.5, 0.3342], ["H", 0.5, 0.8333, 0.3342], ["H", 0.6667, 0.6667, 0.3342], ["H", 0.6667, 0.1667, 0.3342], ["H", 0.8333, 0.5, 0.3342], ["H", 0.0, 0.8333, 0.3342], ["H", 1.0, 0.3333, 0.3342], ["Ga", 0.9999, 0.5014, 0.0068], ["Ga", 0.1609, 0.8349, 0.999], ["Ga", 0.0, 0.0032, 0.0001], ["Ga", 0.1718, 0.3402, 0.9969], ["Ga", 0.3375, 0.669, 0.9971], ["Ga", 0.3338, 0.1683, 0.0067], ["Ga", 0.5064, 0.5065, 0.9965], ["Ga", 0.6704, 0.8447, 0.0006], ["Ga", 0.4913, 0.9971, 0.0015], ["Ga", 0.6668, 0.3258, 0.9967], ["Ga", 0.8355, 0.6693, 0.0006], ["Ga", 0.8375, 0.1693, 0.0021], ["N", 0.1693, 0.6697, 0.0124], ["N", 0.3263, 0.9987, 0.015], ["N", 0.1682, 0.173, 0.013], ["N", 0.3384, 0.5032, 0.0116], ["N", 0.4964, 0.8329, 0.0139], ["N", 0.504, 0.3366, 0.0116], ["N", 0.6687, 0.6722, 0.0127], ["N", 0.8379, 0.0045, 0.0151], ["N", 0.6644, 0.1638, 0.0135], ["N", 0.8292, 0.4959, 0.0134], ["N", 0.999, 0.8365, 0.0143], ["N", 0.0067, 0.3379, 0.0142], ["Ga", 0.1696, 0.669, 0.0542], ["Ga", 0.3324, 0.9985, 0.0554], ["Ga", 0.1651, 0.1676, 0.0544], ["Ga", 0.3345, 0.5006, 0.0527], ["Ga", 0.4995, 0.8326, 0.0541], ["Ga", 0.5027, 0.3363, 0.0538], ["Ga", 0.6665, 0.6676, 0.0535], ["Ga", 0.8336, 0.9997, 0.0549], ["Ga", 0.6663, 0.1667, 0.054], ["Ga", 0.8311, 0.4992, 0.0546], ["Ga", 1.0, 0.8339, 0.0543], ["Ga", 0.0013, 0.3326, 0.055], ["N", 0.0, 0.5, 0.0676], ["N", 0.1667, 0.8333, 0.0676], ["N", 0.0, 0.0, 0.0676], ["N", 0.1667, 0.3333, 0.0676], ["N", 0.3333, 0.6667, 0.0676], ["N", 0.3333, 0.1667, 0.0676], ["N", 0.5, 0.5, 0.0676], ["N", 0.6667, 0.8333, 0.0676], ["N", 0.5, 0.0, 0.0676], ["N", 0.6667, 0.3333, 0.0676], ["N", 0.8333, 0.6667, 0.0676], ["N", 0.8333, 0.1667, 0.0676], ["Ga", 0.0, 0.5, 0.1084], ["Ga", 0.1667, 0.8333, 0.1084], ["Ga", 0.0, 0.0, 0.1084], ["Ga", 0.1667, 0.3333, 0.1084], ["Ga", 0.3333, 0.6667, 0.1084], ["Ga", 0.3333, 0.1667, 0.1084], ["Ga", 0.5, 0.5, 0.1084], ["Ga", 0.6667, 0.8333, 0.1084], ["Ga", 0.5, 0.0, 0.1084], ["Ga", 0.6667, 0.3333, 0.1084], ["Ga", 0.8333, 0.6667, 0.1084], ["Ga", 0.8333, 0.1667, 0.1084], ["N", 0.1667, 0.6667, 0.1218], ["N", 0.3333, 1.0, 0.1218], ["N", 0.1667, 0.1667, 0.1218], ["N", 0.3333, 0.5, 0.1218], ["N", 0.5, 0.8333, 0.1218], ["N", 0.5, 0.3333, 0.1218], ["N", 0.6667, 0.6667, 0.1218], ["N", 0.8333, 1.0, 0.1218], ["N", 0.6667, 0.1667, 0.1218], ["N", 0.8333, 0.5, 0.1218], ["N", 0.0, 0.8333, 0.1218], ["N", 1.0, 0.3333, 0.1218], ["Ga", 0.1667, 0.6667, 0.1627], ["Ga", 0.3333, 1.0, 0.1627], ["Ga", 0.1667, 0.1667, 0.1627], ["Ga", 0.3333, 0.5, 0.1627], ["Ga", 0.5, 0.8333, 0.1627], ["Ga", 0.5, 0.3333, 0.1627], ["Ga", 0.6667, 0.6667, 0.1627], ["Ga", 0.8333, 1.0, 0.1627], ["Ga", 0.6667, 0.1667, 0.1627], ["Ga", 0.8333, 0.5, 0.1627], ["Ga", 0.0, 0.8333, 0.1627], ["Ga", 1.0, 0.3333, 0.1627], ["N", 0.0, 0.5, 0.176], ["N", 0.1667, 0.8333, 0.176], ["N", 0.0, 0.0, 0.176], ["N", 0.1667, 0.3333, 0.176], ["N", 0.3333, 0.6667, 0.176], ["N", 0.3333, 0.1667, 0.176], ["N", 0.5, 0.5, 0.176], ["N", 0.6667, 0.8333, 0.176], ["N", 0.5, 0.0, 0.176], ["N", 0.6667, 0.3333, 0.176], ["N", 0.8333, 0.6667, 0.176], ["N", 0.8333, 0.1667, 0.176], ["Ga", 0.0, 0.5, 0.2169], ["Ga", 0.1667, 0.8333, 0.2169], ["Ga", 0.0, 0.0, 0.2169], ["Ga", 0.1667, 0.3333, 0.2169], ["Ga", 0.3333, 0.6667, 0.2169], ["Ga", 0.3333, 0.1667, 0.2169], ["Ga", 0.5, 0.5, 0.2169], ["Ga", 0.6667, 0.8333, 0.2169], ["Ga", 0.5, 0.0, 0.2169], ["Ga", 0.6667, 0.3333, 0.2169], ["Ga", 0.8333, 0.6667, 0.2169], ["Ga", 0.8333, 0.1667, 0.2169], ["N", 0.1667, 0.6667, 0.2302], ["N", 0.3333, 1.0, 0.2302], ["N", 0.1667, 0.1667, 0.2302], ["N", 0.3333, 0.5, 0.2302], ["N", 0.5, 0.8333, 0.2302], ["N", 0.5, 0.3333, 0.2302], ["N", 0.6667, 0.6667, 0.2302], ["N", 0.8333, 1.0, 0.2302], ["N", 0.6667, 0.1667, 0.2302], ["N", 0.8333, 0.5, 0.2302], ["N", 0.0, 0.8333, 0.2302], ["N", 1.0, 0.3333, 0.2302], ["H", 0.3333, 1.0, 0.2515], ["H", 0.1667, 0.1667, 0.2515], ["H", 0.3333, 0.5, 0.2515], ["H", 0.5, 0.8333, 0.2515], ["H", 0.6667, 0.6667, 0.2515], ["H", 0.6667, 0.1667, 0.2515], ["H", 0.8333, 0.5, 0.2515], ["H", 0.0, 0.8333, 0.2515], ["H", 1.0, 0.3333, 0.2515], ["Y", 0.3128, 0.1771, 0.8085], ["O", 0.5917, 0.4175, 0.7334], ["O", 0.2135, 0.668, 0.9054], ["O", 0.6649, 0.8126, 0.625], ["Mg", 0.4383, 0.9735, 0.7108], ["Y", 0.5155, 0.5514, 0.7146], ["O", 0.0676, 0.3518, 0.901], ["O", 0.854, 0.188, 0.9649], ["Y", 0.1934, 0.6757, 0.7255], ["O", 0.4832, 0.4861, 0.6227], ["O", 0.148, 0.8361, 0.9617], ["O", 0.3118, 0.4253, 0.7344], ["O", 0.4741, 0.0042, 0.6717], ["O", 0.1764, 0.2412, 0.6847], ["Mg", 0.8228, 0.0266, 0.8815], ["O", 0.9465, 0.5657, 0.7317], ["O", 0.738, 0.6907, 0.7272], ["O", 0.5872, 0.1058, 0.7364], ["O", 0.2395, 0.9076, 0.7218], ["Y", 0.5737, 0.7197, 0.9352], ["O", 0.5396, 0.5295, 0.9587], ["O", 0.2338, 0.2477, 0.854], ["O", 0.4812, 0.6844, 0.7845], ["O", 0.1055, 0.6723, 0.838], ["Y", 0.2801, 0.6974, 0.8105], ["O", 0.909, 0.2635, 0.7965], ["O", 0.5368, 0.4468, 0.6776], ["Mg", 0.8449, 0.5101, 0.636], ["O", 0.5323, 0.0011, 0.6217], ["Mg", 0.7712, 0.1551, 0.7144], ["Y", 0.0679, 0.2702, 0.8294], ["O", 0.7739, 0.4448, 0.7799], ["O", 0.319, 0.1289, 0.7623], ["O", 0.437, 0.7148, 0.8418], ["Y", 0.9562, 0.4257, 0.7653], ["O", 0.9915, 0.979, 0.7413], ["Y", 0.8534, 0.6642, 0.7606], ["Y", 0.9832, 0.854, 0.9358], ["O", 0.5437, 0.2158, 0.8069], ["O", 0.6705, 0.3141, 0.9587], ["O", 0.0083, 0.5138, 0.6238], ["O", 0.6189, 0.5722, 0.8516], ["O", 0.9544, 0.8029, 0.8645], ["Y", 0.1687, 0.5142, 0.6469], ["Y", 0.87, 0.3292, 0.884], ["Mg", 0.3682, 0.9988, 0.6378], ["O", 0.8723, 0.5154, 0.9031], ["O", 0.1678, 0.8979, 0.9051], ["Mg", 0.2497, 0.9271, 0.7647], ["O", 0.4465, 0.4102, 0.8088], ["O", 0.7933, 0.6968, 0.804], ["O", 0.1713, 0.3306, 0.6283], ["O", 0.7628, 0.3514, 0.8464], ["O", 0.1803, 0.5676, 0.7675], ["O", 0.1695, 0.3483, 0.9589], ["Y", 0.0585, 0.6843, 0.882], ["Y", 0.2431, 0.5088, 0.9235], ["Y", 0.762, 0.4762, 0.7028], ["Y", 0.3097, 0.8443, 0.9339], ["Y", 0.5296, 0.8406, 0.6532], ["O", 0.0027, 0.9895, 0.6239], ["Y", 0.1691, 0.0658, 0.7172], ["O", 0.3802, 0.8906, 0.785], ["O", 0.1892, 0.8448, 0.6259], ["Y", 0.9936, 0.1808, 0.9344], ["O", 0.0075, 0.9544, 0.6819], ["O", 0.8587, 0.1795, 0.6252], ["O", 0.3437, 0.6751, 0.9585], ["O", 0.3501, 0.6801, 0.6277], ["O", 0.6845, 0.3385, 0.6252], ["Y", 0.9844, 0.1244, 0.6534], ["Y", 0.5463, 0.8853, 0.7611], ["O", 0.42, 0.7929, 0.7231], ["Y", 0.8087, 0.8885, 0.7066], ["Mg", 0.498, 0.782, 0.8792], ["Y", 0.017, 0.7906, 0.8201], ["O", 0.1347, 0.2092, 0.7923], ["O", 0.9789, 0.024, 0.9028], ["Y", 0.6422, 0.7693, 0.8195], ["O", 0.4563, 0.0011, 0.9644], ["O", 0.8677, 0.1678, 0.8527], ["Y", 0.3163, 0.4597, 0.7787], ["O", 0.6948, 0.8523, 0.8652], ["O", 0.7705, 0.2999, 0.6885], ["Y", 0.92, 0.0963, 0.7676], ["O", 0.7186, 0.9739, 0.7979], ["O", 0.7915, 0.1428, 0.9085], ["O", 0.8401, 0.6708, 0.6195], ["O", 0.8591, 0.6622, 0.9634], ["Y", 0.668, 0.4501, 0.8205], ["O", 0.7859, 0.0524, 0.6784], ["O", 0.52, 0.8827, 0.9146], ["Y", 0.693, 0.1764, 0.6509], ["Y", 0.658, 0.6287, 0.6475], ["Y", 0.133, 0.0252, 0.8739], ["Y", 0.3924, 0.4864, 0.8525], ["Y", 0.7203, 0.5067, 0.9357], ["O", 0.4315, 0.5877, 0.8974], ["Y", 0.719, 0.1681, 0.8204], ["O", 0.1668, 0.528, 0.6918], ["O", 0.0685, 0.7779, 0.7769], ["O", 0.0076, 0.0187, 0.9623], ["Y", 0.3537, 0.3179, 0.6508], ["Y", 0.654, 0.0727, 0.944], ["O", 0.7545, 0.7131, 0.9168], ["Mg", 0.7569, 0.7199, 0.8761], ["O", 0.1881, 0.9896, 0.832], ["O", 0.9643, 0.2712, 0.7359], ["O", 0.6053, 0.7319, 0.6813], ["O", 0.2275, 0.4761, 0.8216], ["Mg", 0.1434, 0.3609, 0.7121], ["O", 0.3464, 0.1548, 0.6261], ["O", 0.6724, 0.8909, 0.9639], ["Y", 0.5515, 0.2499, 0.7601], ["O", 0.8516, 0.6234, 0.669], ["O", 0.7488, 0.9886, 0.7376], ["Y", 0.0101, 0.8255, 0.6472]]}, "structure_after_r2scan": {"lattice_angstrom": [[9.567, 5.524, 0.0], [-9.567, 5.524, 0.0], [0.0, 0.0, 47.901]], "sites_fractional": [["Ga", 0.0034, 0.5002, 0.5848], ["Ga", 0.1699, 0.8315, 0.5867], ["Ga", 0.0016, 0.9982, 0.5856], ["Ga", 0.1681, 0.3315, 0.5877], ["Ga", 0.34, 0.6699, 0.5881], ["Ga", 0.3365, 0.1636, 0.5868], ["Ga", 0.4974, 0.4961, 0.5847], ["Ga", 0.6692, 0.8304, 0.5872], ["Ga", 0.5088, 0.9984, 0.5834], ["Ga", 0.6677, 0.3323, 0.586], ["Ga", 0.835, 0.6676, 0.582], ["Ga", 0.8381, 0.1671, 0.5863], ["N", 0.1725, 0.6676, 0.573], ["N", 0.3373, 0.9983, 0.5728], ["N", 0.1703, 0.167, 0.5735], ["N", 0.3311, 0.4996, 0.5732], ["N", 0.5036, 0.829, 0.5721], ["N", 0.5006, 0.33, 0.5724], ["N", 0.6647, 0.6637, 0.5716], ["N", 0.8343, 0.9979, 0.5728], ["N", 0.673, 0.1691, 0.5719], ["N", 0.8356, 0.4983, 0.5717], ["N", 0.0061, 0.8348, 0.5718], ["N", 0.0046, 0.3333, 0.5727], ["Ga", 0.1682, 0.6674, 0.5321], ["Ga", 0.3335, 0.9999, 0.5319], ["Ga", 0.1675, 0.1674, 0.5323], ["Ga", 0.3322, 0.5002, 0.5322], ["Ga", 0.5002, 0.8317, 0.5317], ["Ga", 0.5001, 0.3326, 0.5317], ["Ga", 0.6657, 0.6667, 0.5313], ["Ga", 0.8329, 0.9994, 0.5321], ["Ga", 0.6682, 0.1676, 0.5315], ["Ga", 0.8334, 0.499, 0.5312], ["Ga", 0.0018, 0.8344, 0.5313], ["Ga", 0.0009, 0.3331, 0.5319], ["N", 0.0, 0.5, 0.5182], ["N", 0.1667, 0.8333, 0.5182], ["N", 0.0, 0.0, 0.5182], ["N", 0.1667, 0.3333, 0.5182], ["N", 0.3333, 0.6667, 0.5182], ["N", 0.3333, 0.1667, 0.5182], ["N", 0.5, 0.5, 0.5182], ["N", 0.6667, 0.8333, 0.5182], ["N", 0.5, 0.0, 0.5182], ["N", 0.6667, 0.3333, 0.5182], ["N", 0.8333, 0.6667, 0.5182], ["N", 0.8333, 0.1667, 0.5182], ["Ga", 0.0, 0.5, 0.4773], ["Ga", 0.1667, 0.8333, 0.4773], ["Ga", 0.0, 0.0, 0.4773], ["Ga", 0.1667, 0.3333, 0.4773], ["Ga", 0.3333, 0.6667, 0.4773], ["Ga", 0.3333, 0.1667, 0.4773], ["Ga", 0.5, 0.5, 0.4773], ["Ga", 0.6667, 0.8333, 0.4773], ["Ga", 0.5, 0.0, 0.4773], ["Ga", 0.6667, 0.3333, 0.4773], ["Ga", 0.8333, 0.6667, 0.4773], ["Ga", 0.8333, 0.1667, 0.4773], ["N", 0.1667, 0.6667, 0.4639], ["N", 0.3333, 1.0, 0.4639], ["N", 0.1667, 0.1667, 0.4639], ["N", 0.3333, 0.5, 0.4639], ["N", 0.5, 0.8333, 0.4639], ["N", 0.5, 0.3333, 0.4639], ["N", 0.6667, 0.6667, 0.4639], ["N", 0.8333, 1.0, 0.4639], ["N", 0.6667, 0.1667, 0.4639], ["N", 0.8333, 0.5, 0.4639], ["N", 0.0, 0.8333, 0.4639], ["N", 1.0, 0.3333, 0.4639], ["Ga", 0.1667, 0.6667, 0.4231], ["Ga", 0.3333, 1.0, 0.4231], ["Ga", 0.1667, 0.1667, 0.4231], ["Ga", 0.3333, 0.5, 0.4231], ["Ga", 0.5, 0.8333, 0.4231], ["Ga", 0.5, 0.3333, 0.4231], ["Ga", 0.6667, 0.6667, 0.4231], ["Ga", 0.8333, 1.0, 0.4231], ["Ga", 0.6667, 0.1667, 0.4231], ["Ga", 0.8333, 0.5, 0.4231], ["Ga", 0.0, 0.8333, 0.4231], ["Ga", 1.0, 0.3333, 0.4231], ["N", 0.0, 0.5, 0.4097], ["N", 0.1667, 0.8333, 0.4097], ["N", 0.0, 0.0, 0.4097], ["N", 0.1667, 0.3333, 0.4097], ["N", 0.3333, 0.6667, 0.4097], ["N", 0.3333, 0.1667, 0.4097], ["N", 0.5, 0.5, 0.4097], ["N", 0.6667, 0.8333, 0.4097], ["N", 0.5, 0.0, 0.4097], ["N", 0.6667, 0.3333, 0.4097], ["N", 0.8333, 0.6667, 0.4097], ["N", 0.8333, 0.1667, 0.4097], ["Ga", 0.0, 0.5, 0.3689], ["Ga", 0.1667, 0.8333, 0.3689], ["Ga", 0.0, 0.0, 0.3689], ["Ga", 0.1667, 0.3333, 0.3689], ["Ga", 0.3333, 0.6667, 0.3689], ["Ga", 0.3333, 0.1667, 0.3689], ["Ga", 0.5, 0.5, 0.3689], ["Ga", 0.6667, 0.8333, 0.3689], ["Ga", 0.5, 0.0, 0.3689], ["Ga", 0.6667, 0.3333, 0.3689], ["Ga", 0.8333, 0.6667, 0.3689], ["Ga", 0.8333, 0.1667, 0.3689], ["N", 0.1667, 0.6667, 0.3555], ["N", 0.3333, 1.0, 0.3555], ["N", 0.1667, 0.1667, 0.3555], ["N", 0.3333, 0.5, 0.3555], ["N", 0.5, 0.8333, 0.3555], ["N", 0.5, 0.3333, 0.3555], ["N", 0.6667, 0.6667, 0.3555], ["N", 0.8333, 1.0, 0.3555], ["N", 0.6667, 0.1667, 0.3555], ["N", 0.8333, 0.5, 0.3555], ["N", 0.0, 0.8333, 0.3555], ["N", 1.0, 0.3333, 0.3555], ["H", 0.3333, 1.0, 0.3342], ["H", 0.1667, 0.1667, 0.3342], ["H", 0.3333, 0.5, 0.3342], ["H", 0.5, 0.8333, 0.3342], ["H", 0.6667, 0.6667, 0.3342], ["H", 0.6667, 0.1667, 0.3342], ["H", 0.8333, 0.5, 0.3342], ["H", 0.0, 0.8333, 0.3342], ["H", 1.0, 0.3333, 0.3342], ["Ga", 0.998, 0.5012, 0.0065], ["Ga", 0.1584, 0.835, 0.9985], ["Ga", 0.9978, 0.0028, 0.9995], ["Ga", 0.1689, 0.3396, 0.9965], ["Ga", 0.3344, 0.6686, 0.9968], ["Ga", 0.3322, 0.1682, 0.0063], ["Ga", 0.5038, 0.5055, 0.9967], ["Ga", 0.668, 0.8437, 0.0002], ["Ga", 0.488, 0.9963, 0.0012], ["Ga", 0.6642, 0.3253, 0.9968], ["Ga", 0.8333, 0.6685, 0.0003], ["Ga", 0.8351, 0.1689, 0.0016], ["N", 0.1672, 0.67, 0.0122], ["N", 0.3237, 0.9982, 0.0148], ["N", 0.1662, 0.1725, 0.0126], ["N", 0.3355, 0.5026, 0.0114], ["N", 0.4945, 0.8325, 0.0136], ["N", 0.5021, 0.3364, 0.0119], ["N", 0.6669, 0.672, 0.0126], ["N", 0.8357, 0.0041, 0.0147], ["N", 0.662, 0.1629, 0.0134], ["N", 0.8277, 0.4959, 0.0133], ["N", 0.9968, 0.8362, 0.0139], ["N", 0.0043, 0.3373, 0.0139], ["Ga", 0.1694, 0.6691, 0.054], ["Ga", 0.3321, 0.9985, 0.0552], ["Ga", 0.1647, 0.1675, 0.0541], ["Ga", 0.334, 0.5006, 0.0526], ["Ga", 0.4993, 0.8326, 0.0539], ["Ga", 0.5024, 0.3362, 0.0538], ["Ga", 0.6664, 0.6677, 0.0533], ["Ga", 0.8333, 0.9996, 0.0545], ["Ga", 0.6659, 0.1664, 0.0538], ["Ga", 0.8309, 0.4993, 0.0545], ["Ga", 0.9997, 0.834, 0.054], ["Ga", 0.0011, 0.3325, 0.0547], ["N", 0.0, 0.5, 0.0676], ["N", 0.1667, 0.8333, 0.0676], ["N", 0.0, 0.0, 0.0676], ["N", 0.1667, 0.3333, 0.0676], ["N", 0.3333, 0.6667, 0.0676], ["N", 0.3333, 0.1667, 0.0676], ["N", 0.5, 0.5, 0.0676], ["N", 0.6667, 0.8333, 0.0676], ["N", 0.5, 0.0, 0.0676], ["N", 0.6667, 0.3333, 0.0676], ["N", 0.8333, 0.6667, 0.0676], ["N", 0.8333, 0.1667, 0.0676], ["Ga", 0.0, 0.5, 0.1084], ["Ga", 0.1667, 0.8333, 0.1084], ["Ga", 0.0, 0.0, 0.1084], ["Ga", 0.1667, 0.3333, 0.1084], ["Ga", 0.3333, 0.6667, 0.1084], ["Ga", 0.3333, 0.1667, 0.1084], ["Ga", 0.5, 0.5, 0.1084], ["Ga", 0.6667, 0.8333, 0.1084], ["Ga", 0.5, 0.0, 0.1084], ["Ga", 0.6667, 0.3333, 0.1084], ["Ga", 0.8333, 0.6667, 0.1084], ["Ga", 0.8333, 0.1667, 0.1084], ["N", 0.1667, 0.6667, 0.1218], ["N", 0.3333, 1.0, 0.1218], ["N", 0.1667, 0.1667, 0.1218], ["N", 0.3333, 0.5, 0.1218], ["N", 0.5, 0.8333, 0.1218], ["N", 0.5, 0.3333, 0.1218], ["N", 0.6667, 0.6667, 0.1218], ["N", 0.8333, 1.0, 0.1218], ["N", 0.6667, 0.1667, 0.1218], ["N", 0.8333, 0.5, 0.1218], ["N", 0.0, 0.8333, 0.1218], ["N", 1.0, 0.3333, 0.1218], ["Ga", 0.1667, 0.6667, 0.1627], ["Ga", 0.3333, 1.0, 0.1627], ["Ga", 0.1667, 0.1667, 0.1627], ["Ga", 0.3333, 0.5, 0.1627], ["Ga", 0.5, 0.8333, 0.1627], ["Ga", 0.5, 0.3333, 0.1627], ["Ga", 0.6667, 0.6667, 0.1627], ["Ga", 0.8333, 1.0, 0.1627], ["Ga", 0.6667, 0.1667, 0.1627], ["Ga", 0.8333, 0.5, 0.1627], ["Ga", 0.0, 0.8333, 0.1627], ["Ga", 1.0, 0.3333, 0.1627], ["N", 0.0, 0.5, 0.176], ["N", 0.1667, 0.8333, 0.176], ["N", 0.0, 0.0, 0.176], ["N", 0.1667, 0.3333, 0.176], ["N", 0.3333, 0.6667, 0.176], ["N", 0.3333, 0.1667, 0.176], ["N", 0.5, 0.5, 0.176], ["N", 0.6667, 0.8333, 0.176], ["N", 0.5, 0.0, 0.176], ["N", 0.6667, 0.3333, 0.176], ["N", 0.8333, 0.6667, 0.176], ["N", 0.8333, 0.1667, 0.176], ["Ga", 0.0, 0.5, 0.2169], ["Ga", 0.1667, 0.8333, 0.2169], ["Ga", 0.0, 0.0, 0.2169], ["Ga", 0.1667, 0.3333, 0.2169], ["Ga", 0.3333, 0.6667, 0.2169], ["Ga", 0.3333, 0.1667, 0.2169], ["Ga", 0.5, 0.5, 0.2169], ["Ga", 0.6667, 0.8333, 0.2169], ["Ga", 0.5, 0.0, 0.2169], ["Ga", 0.6667, 0.3333, 0.2169], ["Ga", 0.8333, 0.6667, 0.2169], ["Ga", 0.8333, 0.1667, 0.2169], ["N", 0.1667, 0.6667, 0.2302], ["N", 0.3333, 1.0, 0.2302], ["N", 0.1667, 0.1667, 0.2302], ["N", 0.3333, 0.5, 0.2302], ["N", 0.5, 0.8333, 0.2302], ["N", 0.5, 0.3333, 0.2302], ["N", 0.6667, 0.6667, 0.2302], ["N", 0.8333, 1.0, 0.2302], ["N", 0.6667, 0.1667, 0.2302], ["N", 0.8333, 0.5, 0.2302], ["N", 0.0, 0.8333, 0.2302], ["N", 1.0, 0.3333, 0.2302], ["H", 0.3333, 1.0, 0.2515], ["H", 0.1667, 0.1667, 0.2515], ["H", 0.3333, 0.5, 0.2515], ["H", 0.5, 0.8333, 0.2515], ["H", 0.6667, 0.6667, 0.2515], ["H", 0.6667, 0.1667, 0.2515], ["H", 0.8333, 0.5, 0.2515], ["H", 0.0, 0.8333, 0.2515], ["H", 1.0, 0.3333, 0.2515], ["Y", 0.2873, 0.1654, 0.8077], ["O", 0.6036, 0.4391, 0.7357], ["O", 0.2038, 0.668, 0.9047], ["O", 0.6588, 0.8068, 0.6253], ["Mg", 0.4205, 0.9709, 0.7105], ["Y", 0.5022, 0.5489, 0.7155], ["O", 0.0549, 0.348, 0.8999], ["O", 0.8471, 0.1849, 0.9643], ["Y", 0.174, 0.6714, 0.7259], ["O", 0.4772, 0.4781, 0.6228], ["O", 0.1411, 0.8359, 0.9611], ["O", 0.2982, 0.4155, 0.7341], ["O", 0.4631, 0.0004, 0.6714], ["O", 0.1616, 0.2375, 0.6841], ["Mg", 0.8021, 0.0156, 0.8812], ["O", 0.919, 0.552, 0.7312], ["O", 0.6896, 0.7122, 0.7364], ["O", 0.5724, 0.125, 0.7326], ["O", 0.2178, 0.9012, 0.7205], ["Y", 0.5596, 0.7104, 0.935], ["O", 0.5331, 0.5246, 0.9589], ["O", 0.2124, 0.234, 0.8524], ["O", 0.4526, 0.6709, 0.7856], ["O", 0.0849, 0.6612, 0.8371], ["Y", 0.2612, 0.6861, 0.8097], ["O", 0.8868, 0.2539, 0.7962], ["O", 0.5277, 0.4373, 0.6787], ["Mg", 0.8431, 0.5068, 0.6365], ["O", 0.5231, 0.9942, 0.6212], ["Mg", 0.7536, 0.154, 0.7133], ["Y", 0.0453, 0.2585, 0.8287], ["O", 0.7483, 0.4259, 0.7816], ["O", 0.2971, 0.1211, 0.7611], ["O", 0.4145, 0.7038, 0.842], ["Y", 0.9347, 0.4193, 0.7651], ["O", 0.9725, 0.9871, 0.7394], ["Y", 0.8054, 0.635, 0.7602], ["Y", 0.9713, 0.8492, 0.9351], ["O", 0.5155, 0.1985, 0.8067], ["O", 0.6631, 0.3118, 0.9589], ["O", 0.0061, 0.5103, 0.6236], ["O", 0.5928, 0.5572, 0.8522], ["O", 0.9336, 0.7883, 0.8638], ["Y", 0.165, 0.5113, 0.6474], ["Y", 0.8531, 0.3203, 0.8835], ["Mg", 0.359, 0.9913, 0.6375], ["O", 0.86, 0.5086, 0.9028], ["O", 0.1531, 0.8925, 0.9038], ["Mg", 0.2191, 0.915, 0.7637], ["O", 0.4238, 0.398, 0.8079], ["O", 0.7627, 0.6758, 0.8044], ["O", 0.1665, 0.328, 0.6278], ["O", 0.7337, 0.3337, 0.8473], ["O", 0.1592, 0.5563, 0.7669], ["O", 0.1604, 0.3449, 0.9584], ["Y", 0.0443, 0.6777, 0.8812], ["Y", 0.2265, 0.5057, 0.9234], ["Y", 0.7437, 0.4547, 0.7009], ["Y", 0.3003, 0.8438, 0.933], ["Y", 0.528, 0.8404, 0.6548], ["O", 0.9991, 0.9883, 0.624], ["Y", 0.1515, 0.0639, 0.7167], ["O", 0.3512, 0.8706, 0.7812], ["O", 0.1784, 0.8406, 0.6258], ["Y", 0.9844, 0.1764, 0.9336], ["O", 0.9856, 0.9479, 0.6817], ["O", 0.8506, 0.1737, 0.6245], ["O", 0.3353, 0.6726, 0.9582], ["O", 0.3459, 0.677, 0.6279], ["O", 0.6814, 0.3388, 0.6245], ["Y", 0.9699, 0.1161, 0.6536], ["Y", 0.5251, 0.8638, 0.7605], ["O", 0.4023, 0.7888, 0.7217], ["Y", 0.7877, 0.8865, 0.7078], ["Mg", 0.4786, 0.771, 0.8793], ["Y", 0.9876, 0.7703, 0.8185], ["O", 0.1153, 0.2059, 0.791], ["O", 0.9619, 0.015, 0.902], ["Y", 0.6186, 0.7564, 0.8195], ["O", 0.4487, 0.997, 0.9642], ["O", 0.8464, 0.1571, 0.8521], ["Y", 0.2899, 0.4449, 0.7785], ["O", 0.6754, 0.8406, 0.8648], ["O", 0.7753, 0.2975, 0.685], ["Y", 0.8964, 0.0917, 0.767], ["O", 0.6932, 0.961, 0.7974], ["O", 0.7803, 0.1372, 0.9084], ["O", 0.8354, 0.6669, 0.62], ["O", 0.8532, 0.6596, 0.9629], ["Y", 0.6403, 0.434, 0.8216], ["O", 0.7594, 0.0348, 0.6767], ["O", 0.5094, 0.8782, 0.9142], ["Y", 0.682, 0.1697, 0.6489], ["Y", 0.6495, 0.6213, 0.6478], ["Y", 0.1098, 0.0116, 0.8722], ["Y", 0.3676, 0.4743, 0.8527], ["Y", 0.7112, 0.5017, 0.9357], ["O", 0.4137, 0.5787, 0.8977], ["Y", 0.6963, 0.1573, 0.8198], ["O", 0.1557, 0.5272, 0.6921], ["O", 0.0331, 0.7625, 0.7749], ["O", 0.0012, 0.0164, 0.9616], ["Y", 0.3447, 0.3116, 0.6508], ["Y", 0.6457, 0.0647, 0.944], ["O", 0.7403, 0.7047, 0.9165], ["Mg", 0.7368, 0.7074, 0.8758], ["O", 0.1525, 0.9745, 0.8292], ["O", 0.9478, 0.2695, 0.7355], ["O", 0.5941, 0.7204, 0.6816], ["O", 0.2043, 0.4648, 0.8216], ["Mg", 0.1279, 0.3575, 0.7123], ["O", 0.3428, 0.1519, 0.6259], ["O", 0.666, 0.8842, 0.9632], ["Y", 0.5312, 0.2489, 0.7603], ["O", 0.8401, 0.6156, 0.6698], ["O", 0.7246, 0.9941, 0.7369], ["Y", 0.0009, 0.8224, 0.648]]}, "definitions": "The barrier for holes is the channel's valence edge less the insulator's, and that for electrons is the insulator's conduction edge less the channel's. By our own rule, the glass's valence edge passes over one filled level for every 20 anions, which in oxides usually puts it 0.2 to 0.7 eV under the highest, and with nitrogen can put it further. Its conduction edge passes over up to as many empty levels that are spread over fewer than ten atoms.", "run_times": ["r²SCAN and HSE06 on the channel's crystal (4 atoms): 11 s on 16 vCPUs (Intel Xeon).", "melt, quench and vibrations of the glass with PET-MAD, 6 runs (108 atoms): 1,664 to 1,764 s each on 4 vCPUs (AMD EPYC).", "r²SCAN relaxation of the glass in the DFT code, 6 runs (108 atoms): 193 to 602 s each on 16 vCPUs (AMD EPYC, Intel Xeon).", "levels of the glass in the DFT code, once with HSE06 and twice with dielectric-dependent PBE0, 6 runs (108 atoms): 225 to 496 s each on 16 vCPUs (AMD EPYC, Intel Xeon).", "melt and quench of the insulator on the channel with PET-MAD, 10 runs (285 atoms): 675 to 1,600 s each on 16 vCPUs (AMD EPYC, Intel Xeon).", "r²SCAN relaxation of the stack in the DFT code, 10 runs (375 atoms): 264 to 811 s each on 16 vCPUs (AMD EPYC, Intel Xeon)."]}